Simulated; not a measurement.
{"formula": "BaRhAsO6", "space_group": "P312", "property": "band gap", "method": {"name": "HSE06, without phonons or spin–orbit coupling", "program": "dft", "known_error": "In our one test on a magnet of a 4d or 5d metal HSE06's gap was about 2 eV wider than the measured one, and in 44 magnetic insulators of 3d metals it missed by 0.7 eV on average."}, "notes": ["Whether the gap is direct is judged in the zone of the magnetic cell, which is twice as large as the crystal's primitive cell and folds its bands.", "The remaining notes are on the crystal's structure and ground state.", "r²SCAN can choose the wrong magnetic order, or give one to a crystal that really has none."], "caution": "Some of these results are doubtful; see the notes after them.", "values": {"band_gap_eV": 1.73, "gap_type": "indirect", "least_direct_gap_eV": 1.88}, "structure": {"cell": {"a": 5.068, "c": 5.78}, "sites": [["Ba", "1a", 0, 0, 0], ["Rh", "1d", "1/3", "2/3", 0.5], ["As", "1f", "2/3", "1/3", 0.5], ["O", "6l", 0.3978, 0.016, 0.315]], "relaxed_in": "r²SCAN", "starting_structure": "a calculated one from the Alexandria database"}, "ground_state": {"method": "r²SCAN", "program": "dft", "energy_above_hull_meV_per_atom": 96, "band_gap_eV": 0.48, "magnetic_order": "antiferromagnetic"}, "notes_on_the_results": {"notes": ["HSE06 can hold up moments and open a false gap in a compound of a 4d or 5d metal that is really a metal, as many ruthenates and molybdates are.", "The remaining notes are on the crystal's structure and ground state.", "The ground state leaves out spin–orbit coupling, which is strong on Rh, and can change or remove the moments, and with them the order and any gap."]}, "run_times": {"this_property": ["HSE06 single point with band energies (18 atoms, 24 k-points, bands at 5 k-points, spin-polarised): 61 s on 16 vCPUs (AMD EPYC)."]}}